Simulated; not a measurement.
{"formula": "Y3NiGa2Al3", "space_group": "P-62m", "property": "optical response and colour of a metal", "method": {"name": "r²SCAN", "program": "dft", "known_error": "In our tests on 21 metals, its reflectance near 633 nm missed the measured one by 4 percentage points in the median, but by 19 to 28 in copper, TiN and AuAl₂, and in an earlier test by 38 in VN."}, "notes": ["The spectrum is that of independent particles, without local fields or spin–orbit coupling. The free electrons' damping isn't calculated, but taken as 0.1 eV. The transitions between bands are smeared by 0.1 eV, and their lifetimes, which would smooth peaks and dips, are left out.", "A reflectance is a flat surface's at normal incidence, and the colour is that of its mirror reflection in daylight. They and ε are means over polarisations. The film is free-standing and has that mean ε, and the sunlight is AM1.5G. The sphere is far smaller than the wavelength, and a value for a range is a mean over photon energy. The dip is the lowest clear local minimum from 390 to 750 nm, and its place is only rough.", "The lowest plasmon is taken as the first energy at which ε₁ rises through zero with an ε₂ under 2, or under 5 if that zero is sharp. The strongest peak of energy loss can lie far higher. Over 8 eV ε₁ often grazes zero, so the plasmon can be many eV wide, and another zero could have counted. Its energy hasn't been tested against measurement."], "structure": {"cell": {"a": 6.908, "c": 4.235}, "sites": [["Y", "3f", 0.4076, 0, 0], ["Ni", "1a", 0, 0, 0], ["Ga", "2d", "1/3", "2/3", 0.5], ["Al", "3g", 0.7697, 0, 0.5]], "relaxed_in": "r²SCAN", "starting_structure": "a guess, made by putting other elements into another crystal's structure, and relaxing or resizing it with learned potentials"}, "values": {"unscreened_plasma_energy_of_free_electrons_eV": 2.62, "least_unscreened_plasma_energy_over_polarisations_eV": 2.34, "polarisation_of_plasmon_and_onset": "across c", "lowest_plasmon_eV": 14.43, "interband_onset_eV": null, "reflectance_percent": {"450 nm": 49, "550 nm": 51, "633 nm": 52, "650 nm": 52}, "permittivity_at_633_nm": {"ε1": 4.3, "ε2": 22}, "dip_in_reflectance": {"wavelength_nm": 430, "reflectance_percent": 46}, "interband_ε2": {"0.5 eV": 36, "0.75 eV": 31, "1 eV": 24, "1.25 eV": 24, "1.5 eV": 31, "2 eV": 22, "3 eV": 16, "5 eV": 8.4}, "colour_CIELAB": {"L*": 77, "a*": 2, "b*": 2, "C*": 3}, "sunlight_absorbed_by_an_opaque_piece_percent": 46, "daylight_through_a_10_nm_film_percent": 23, "width_of_hyperbolic_range_eV": 0.0, "absorption_of_a_small_sphere_in_water_um2_per_um3": {"400 to 700 nm": 14, "700 to 1350 nm": 4.4}, "mean_interband_ε2_from_800_to_2500_nm": 28}, "ground_state": {"method": "r²SCAN", "program": "dft", "energy_above_hull_meV_per_atom": 0, "magnetic_order": "none"}, "notes_on_the_results": {"notes": ["The free electrons' plasma energy is 2.62 eV (2.8 across c and 2.3 along c). The plasmon is given for light polarised across c, where the crystal conducts best. That polarisation's ε₁ first rises through zero at 0.50 eV, but with an ε₂ of 37 that is too damped to count as a plasmon. The lowest zero that is sharp, or has little loss, is the plasmon at 14.43 eV.", "Up to 8 eV, the mean ε₂ of the transitions between bands has a local peak of 33 at 1.6 eV. For light polarised across c, the ε₂ of the transitions between bands is already over 1 at 0.3 eV, the lowest energy that is looked at, so no onset is given. A clear window, in which it stays under 1 just above the plasmon, is looked for only where the plasmon lies under 5 eV.", "The absorption of a small sphere of it in water has no strong, clear peak between 0.5 and 5 eV, but rises to 64 μm² per μm³ by 5 eV. The sphere's plasmon needs ε₁ near −3.5 and a small ε₂.", "From 3.09 eV to 4.07 eV, ε₁ is negative for one polarisation and positive for another, and that is the widest of several such stretches. But to count as hyperbolic it has to be larger in size than ε₂ in both, and no such range is 0.05 eV wide. Within that stretch it comes nearest at 3.52 eV, where ε is −3.4 + 14i across c and 3.7 + 12i along c."]}, "run_times": {"this_property": ["r²SCAN single point with independent-particle optics (9 atoms, 490 k-points, 115 bands, k·p interpolation between the k-points): 49 s on 4 vCPUs (AMD EPYC)."]}}